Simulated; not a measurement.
{"formula": "TlSbH2Cl8", "space_group": "P-1", "property": "spin–orbit splittings at the band edges", "method": {"name": "r²SCAN with spin–orbit coupling", "program": "dft", "known_error": "In our tests on 11 semiconductors with no atom heavier than tellurium, r²SCAN's split-off energies were typically 5% under the measured ones (in Carrier and Wei, arXiv:cond-mat/0403409), while its gaps are usually too narrow, and its spin splittings have had only one test against measurement (Sakano et al., arXiv:1205.3005)."}, "notes": ["The bands, and so the gap, were made self-consistent with spin–orbit coupling, with no atom moved.", "The crystal has an inversion, which with time reversal keeps every level twofold, so no band's spins are split.", "Coordinates of k are in the reciprocal axes of the conventional cell.", "The remaining notes are on the crystal's structure and ground state.", "Without spin–orbit coupling, the gap in r²SCAN+rVV10 of a halide of Tl or Pb is typically about 10% too narrow."], "caution": "The crystal's structure or ground state is in some doubt; see the notes after the results.", "values": {"r²SCAN_gap_without_the_coupling_eV": 2.46, "r²SCAN_gap_with_the_coupling_eV": 2.45, "valence_top_at": "near k = (0, 0.28, 0.49)", "conduction_bottom_at": "zone-boundary point k = (0.5, 0.5, 0.5)", "valence_spin_splitting_meV": 0, "valence_spin_splitting_coefficient_α_eV_Å": 0, "conduction_spin_splitting_meV": 0, "conduction_spin_splitting_coefficient_α_eV_Å": 0}, "structure": {"cell": {"a": 6.207, "b": 6.126, "c": 8.797, "alpha": 80.16, "beta": 75.56, "gamma": 77.74}, "sites": [["Tl", "1a", 0, 0, 0], ["Sb", "1b", 0, 0, 0.5], ["H", "2i", 0.2849, 0.543, 0.7348], ["Cl", "2i", 0.2442, 0.0939, 0.6406], ["Cl", "2i", 0.2385, 0.643, 0.4747], ["Cl", "2i", 0.2206, 0.1541, 0.2552], ["Cl", "2i", 0.3009, 0.4908, 0.8818]], "relaxed_in": "r²SCAN+rVV10", "starting_structure": "a calculated one from the Alexandria database"}, "ground_state": {"method": "r²SCAN+rVV10", "program": "dft", "energy_above_hull_meV_per_atom": 33, "magnetic_order": "none"}, "notes_on_the_results": {"notes": ["Without the coupling, neither edge is a threefold level that lies clear of the other bands, so no split-off energy is given.", "The remaining notes are on the crystal's structure and ground state.", "The crystal's relaxation moved far from the starting structure."]}, "run_times": {"this_property": ["r²SCAN single point (12 atoms, 32 k-points): 9 s on 4 vCPUs (Intel Xeon).", "r²SCAN single point (12 atoms, 144 k-points): 8 s on 16 vCPUs (Intel Xeon).", "r²SCAN single point with band energies, 2 runs (12 atoms, 32 k-points): 4 s (bands at 52 k-points) and 6 s (bands at 146 k-points) on 16 vCPUs (AMD EPYC).", "r²SCAN+SOC single point with band energies (12 atoms, 32 k-points, with a search for the band edges over many further k-points): 21 s on 16 vCPUs (Intel Xeon).", "Together these used 11 vCPU-minutes."]}}